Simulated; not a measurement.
{"step": "Ge–H + H on an anion → bare Ge + H₂, in a cell of charge +1", "site": "a dangling bond on Ge, backed by three Ge", "place": "0.7 Å into the Ge from interface 2, the lower (001) face of Ge under HfO₂", "stack": "HfO₂ on Ge(001)", "series": ["H that takes the H off one passivated site (at H107, a dangling bond on Ge, backed by three Ge) in a stack of HfO₂ on Ge(001), by that H", "the step X–H + H on an anion → bare X + H₂, in a cell of charge +1 (X is the site's own atom), at the dangling bonds in a stack of HfO₂ on Ge(001)"], "model": "The clean cell has 215 atoms and is 11.4 × 11.4 Å in the plane. It repeats 15 Å of Ge and 13 Å of amorphous HfO₂, with no vacuum. The cell is a periodic stack of 15 Å of Ge(001), at its own r²SCAN lattice in the plane, and 13 Å of amorphous HfO₂, of about 10.0 g/cm³. The channel's two faces have 24 Ge–O and 4 Ge–H bonds, and 2 Ge–Ge between their own atoms. The film has just enough oxygen to close every shell. The learned potentials NEP89 and PET-MAD melted the film and cooled it over about 160 ps, with restraints that kept the faces' chosen bonds, the layers and a small dipole, and kept it from crystallising. It was chosen from several such quenches for a clean gap and a weak field in the channel, in r²SCAN. r²SCAN made and undid 12 defects in it, to let it settle, and relaxed its atoms and its period. A real interface has many local structures, and this is only one model.", "method": "Plane-wave PAW DFT in our DFT code, with waves that fade out about a cutoff of 510 eV and end at 561, the one k-point (¼, ¼, ¼) and 0.01 eV of Gaussian smearing. A model of springs sketched routes for this step, with its possible partners and the sides from which they meet. A learned potential followed those, and proposed 4 routes. The meta-GGA r²SCAN took a single point at each one's top, and relaxed the ends of each, with all atoms free in a fixed lattice. It ran a climbing-image nudged elastic band of five inner images on 3 of them, and the one with about the lowest top is given, with a preference for the named bonds and for low ends. The screened hybrid HSE06 then relaxed that route's ends and band again. The values in the double range-separated hybrid HISS are single points on HSE06's structures. A charge's periodic images are removed by this study's own solution of Komsa and Pasquarello's model for layered dielectrics. A band edge is the bulk's in the same functional, lined up by the potential in its layer. Every functional's start, top and end were solved with a search for lower electronic states. This is one step at one site of one model, and another mechanism can be lower. The energies have no vibrations, tunnelling or temperature.", "known_errors": "Against 10 measured activation energies of H₂'s reaction with dangling bonds and of the H's loss, with zero-point terms, HSE06 was 0.35 eV off on average (16% of their size). That missed our marks, but beat predicting no change between like cases. The others' mean misses were: HISS 0.36 eV (17%), r²SCAN 0.39 eV (18%). At the Si and Ge of a channel, its barriers counted from H₂ in the gas were on average 0.33 eV too low (21%), and its energies to free an H atom 0.48 eV too high (18%). Some of the measured barriers count from H₂ dissolved in the oxide, which could move that first error by 0.1 eV (6%) either way. Those are all in Si, SiGe, SiC or SiO₂, and no other material's, passivant's or step's energy was checked. This stack's HSE06 barrier for holes from Ge into amorphous HfO₂, as a mean over its interfaces, is 0.86 eV (32%) under the median of 6 laboratories' measurements, which span 0.6 eV. This stack's HSE06 barrier for electrons from Ge into amorphous HfO₂, as a mean over its interfaces, is 1.05 eV (53%) over the median of 3 laboratories' measurements. In 162 cases drawn at random, a wider search from another seed found a top over 0.1 eV lower in r²SCAN for 11, by up to 1.05 eV (65% of its barrier). In 124 cases, VASP's r²SCAN barrier on the same structures differed by 0.01 eV on average (0.9%). A site alone was relaxed once from the clean stack's structure, with no search for lower forms. ", "notes": ["In HSE06 and r²SCAN the end reacted as it relaxed, so it was relaxed again with Ge5–H216 and O121–H217 held apart, at about a learned potential's distance. It is no minimum, and energies that count from it depend on that distance.", "In HSE06 and r²SCAN the end's H₂ is stretched, so it is bound to the site and not free.", "In HSE06 and r²SCAN the program warned that the band's barrier is doubtful.", "In HSE06 and r²SCAN no point of the path is higher than its end, which stands for the top.", "The two paths differ in whether O103–Hf199 and O176–Hf199 change, so some of the functionals' spread may come from that."], "conventions": "The reaction energy is the end's less the start's. Each is this route's own local minimum, with the reactants or the products side by side, and their lowest form can lie well under it. Atoms keep their numbers in the clean stack, but for added ones and the site's own H, which follow those, and z runs across the layers. Each near atom is given in one periodic image, so a bond may cross the cell's edge. An IAO charge is an atom's charge in our DFT code's intrinsic atomic orbitals. This thin cell's gap is wider than the bulk's, so it can hold a carrier on atoms that it would leave in a thick layer.", "bonds_in_HSE06": {"broken": ["Ge5–H216", "O121–H217"], "formed": ["H216–H217"]}, "barrier_eV": {"HSE06": 2.43, "HISS": 2.66, "r²SCAN": 2.24}, "reverse_barrier_eV": {"HSE06": 0.0, "HISS": 0.0, "r²SCAN": 0.0}, "reaction_energy_eV": {"HSE06": 2.43, "HISS": 2.66, "r²SCAN": 2.24}, "eV over the neutral dangling bond alone, H₂ in the gas and a hole at the valence edge of Ge": {"start": {"HSE06": -2.19, "HISS": -2.61, "r²SCAN": -1.82}, "top": {"HSE06": 0.24, "HISS": 0.06, "r²SCAN": 0.42}, "end": {"HSE06": 0.24, "HISS": 0.06, "r²SCAN": 0.42}}, "agreement_of_the_functionals": {"spread_of_the_barrier": "0.42 eV, or 17% of HSE06's barrier", "all_give_the_reaction_energy_one_sign": true}, "paths": {"HSE06": {"distance_along_it_angstrom": [0.0, 0.22, 0.83, 1.04, 1.53, 1.83, 2.27], "uncorrected_energy_eV": [0.0, 0.0, 0.04, 0.12, 0.87, 2.14, 2.44], "lengths_angstrom": {"Ge5–H216": [1.54, 1.54, 1.54, 1.54, 1.69, 1.86, 2.12], "O121–H217": [0.96, 0.96, 0.96, 0.97, 1.08, 1.45, 1.91], "H216–H217": [1.89, 1.92, 1.78, 1.69, 1.28, 0.99, 0.79]}}, "r²SCAN": {"distance_along_it_angstrom": [0.0, 0.34, 1.26, 1.7, 2.23, 2.62, 3.12], "uncorrected_energy_eV": [0.0, 0.02, 0.0, 0.05, 0.36, 1.72, 2.25], "lengths_angstrom": {"Ge5–H216": [1.54, 1.54, 1.54, 1.54, 1.57, 1.8, 2.12], "O103–Hf199": [2.3, 2.31, 2.83, 2.77, 2.86, 2.92, 2.95], "O121–H217": [0.97, 0.97, 0.97, 0.97, 0.98, 1.37, 1.91], "O176–Hf199": [2.85, 2.84, 2.25, 2.35, 2.41, 2.41, 2.43], "H216–H217": [1.89, 1.79, 1.96, 1.82, 1.48, 1.05, 0.79]}}}, "hydrogen's_vibrations_in_r²SCAN": {"moving_atoms_with_all_others_held": ["H216", "H217"], "harmonic_modes_per_cm": {"start": [416, 507, 513, 796, 2046, 3624], "top": [44, 222, 526, 547, 697, 3549], "end": [44, 222, 526, 547, 697, 3549]}, "zero_point_energy_to_add_eV": {"barrier": {"H": -0.144, "D": -0.102}, "reverse_barrier": {"H": 0.0, "D": 0.0}, "reaction_energy": {"H": -0.144, "D": -0.102}}}, "electrons_in_HSE06": {"gap of Ge, eV": 0.67, "start": {"iao_charges": {"H216": -0.07, "H217": 0.38, "Ge5": 0.06, "O121": -0.82}}, "top": {"iao_charges": {"H216": -0.06, "H217": 0.12, "Ge5": 0.21, "O121": -0.8}, "localised orbitals over the valence edge of Ge": [{"eV": 0.55, "spin": "both", "filling": 0.0, "largest_shares": {"Ge5": 0.31, "H216": 0.08, "H217": 0.06, "Ge4": 0.05}}]}, "end": {"iao_charges": {"H216": -0.06, "H217": 0.12, "Ge5": 0.21, "O121": -0.8}, "localised orbitals over the valence edge of Ge": [{"eV": 0.55, "spin": "both", "filling": 0.0, "largest_shares": {"Ge5": 0.31, "H216": 0.08, "H217": 0.06, "Ge4": 0.05}}]}}, "ends_in_HSE06": {"start": [{"atom": "H216", "bonds_angstrom": {"Ge5": 1.539}}, {"atom": "H217", "bonds_angstrom": {"O121": 0.963}}, {"atom": "Ge5", "bonds_angstrom": {"H216": 1.539, "Ge10": 2.429, "Ge13": 2.442, "Ge4": 2.525}, "bond_angles_degrees": [105.7, 106.7, 108.1, 110.5, 112.0, 113.6]}, {"atom": "O121", "bonds_angstrom": {"H217": 0.963, "Hf199": 2.195, "Hf123": 2.291}, "bond_angles_degrees": [107.8, 116.8, 123.4]}], "end": [{"atom": "H216", "bonds_angstrom": {"H217": 0.785}}, {"atom": "H217", "bonds_angstrom": {"H216": 0.785}}, {"atom": "Ge5", "bonds_angstrom": {"Ge10": 2.411, "Ge13": 2.43, "Ge4": 2.588}, "bond_angles_degrees": [111.8, 113.4, 114.0]}, {"atom": "O121", "bonds_angstrom": {"Hf199": 1.962, "Hf123": 2.118}, "bond_angles_degrees": [125.7]}]}, "near_atoms_in_HSE06_angstrom": {"start": {"H217": [0.52, -0.43, -0.67], "H216": [-0.2, 0.58, 0.75], "O121": [1.28, -0.37, -1.26], "Ge5": [-0.64, 0.93, 2.19], "Hf199": [3.13, 0.45, -0.43], "O206": [-2.54, -0.49, -1.4], "Hf129": [-1.82, 1.33, -2.36], "O111": [-0.71, 2.84, -1.61], "O141": [-0.59, -2.76, -1.7], "O108": [3.0, -1.44, 0.72], "Hf123": [1.22, -2.19, -2.65], "O176": [1.78, 2.77, -1.63], "Ge10": [-1.53, -0.97, 3.42], "O183": [-0.3, 1.2, -3.78], "Ge13": [1.22, 1.77, 3.53], "O178": [3.74, -1.0, -1.71], "Ge4": [-2.44, 2.69, 2.16], "O106": [-3.03, 3.05, 0.58], "O154": [2.4, -3.4, -1.45], "O133": [-0.17, -1.58, -4.11], "O158": [3.99, 1.51, -1.81], "O156": [2.41, 1.08, -4.21], "O192": [2.75, -1.78, -3.96], "Ge18": [-2.97, 0.33, 4.92]}, "top, those over 0.1 Å from the start": {"H217": [0.0, 0.0, 0.0], "H216": [-0.59, 0.16, 0.49], "O121": [1.24, -0.34, -1.42], "Ge5": [-0.72, 0.95, 2.46], "Hf199": [2.84, 0.42, -0.59], "O111": [-0.79, 2.82, -1.5], "Hf123": [1.17, -2.12, -2.57], "Ge10": [-1.54, -1.07, 3.47], "Ge4": [-2.54, 2.77, 2.18], "O158": [3.91, 1.49, -1.89]}, "end, those over 0.1 Å from the start": {"H217": [0.0, 0.0, 0.0], "H216": [-0.59, 0.16, 0.49], "O121": [1.24, -0.34, -1.42], "Ge5": [-0.72, 0.95, 2.46], "Hf199": [2.84, 0.42, -0.59], "O111": [-0.79, 2.82, -1.5], "Hf123": [1.17, -2.12, -2.57], "Ge10": [-1.54, -1.07, 3.47], "Ge4": [-2.54, 2.77, 2.18], "O158": [3.91, 1.49, -1.89]}}, "other_routes_in_r²SCAN": ["Its top lies 0.07 eV over the given one's.", "Its top lies 0.09 eV over the given one's."], "run_times": ["r²SCAN relaxation in our DFT code (215 atoms): 202 s on 16 vCPUs (AMD EPYC).", "r²SCAN single point with a search for lower states in our DFT code, 4 runs (214 to 216 atoms): 189 to 636 s each on 32 vCPUs (AMD EPYC, Intel Xeon).", "sketches of the reaction's routes from a model of springs: 4 s on 2 vCPUs (AMD EPYC).", "searches for saddles and their ends with a learned potential, and not DFT (216 atoms): 45 s on one shared H100.", "r²SCAN single point in our DFT code, 4 runs (216 atoms): 63 to 145 s each on 16 vCPUs (AMD EPYC, Intel Xeon).", "r²SCAN relaxation of a reaction's end in our DFT code, 11 runs (214 to 216 atoms): 175 to 581 s each on 16 vCPUs (AMD EPYC, Intel Xeon).", "r²SCAN elastic band in our DFT code, 3 runs (216 atoms): 507 to 792 s each on 32 vCPUs (AMD EPYC).", "HSE06 relaxation in our DFT code (215 atoms): 27 s on one H200.", "HSE06 single point with a search for lower states in our DFT code, 2 runs (214 to 215 atoms): 54 to 64 s each on one H200.", "HSE06 relaxation of a reaction's end in our DFT code, 2 runs (216 atoms): 396 to 1,141 s each on 32 vCPUs (AMD EPYC, AMD EPYC 9755).", "HSE06 relaxation of a reaction's end in our DFT code (216 atoms): 38 s on one H100.", "HSE06 elastic band in our DFT code (216 atoms): 5,831 s on 60 vCPUs (Intel Xeon).", "HSE06 single point with a search for lower states in our DFT code, 2 runs (216 atoms): 68 s each on one H100.", "HSE06 relaxation of a reaction's end in our DFT code (214 atoms): 38 s on one H200.", "HISS single point with a search for lower states in our DFT code, 2 runs (216 atoms): 86 s each on one H100.", "HISS single point with a search for lower states in our DFT code, 2 runs (214 to 215 atoms): 95 to 97 s each on one H200.", "r²SCAN displacements of hydrogen in our DFT code, 2 runs (216 atoms): 537 to 990 s each on 16 vCPUs (AMD EPYC, Intel Xeon)."]}